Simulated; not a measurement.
{"subject": "Diffusion of one Mo adatom on bare β-Mo₂N(001)", "series": ["Adatoms on bare β-Mo₂N(001), in which the adatom changes", "Mo adatoms on bare faces of compounds and semiconductors, in which the substrate changes"], "substrate": "The cell has Mo₆₄N₃₂ and one adatom, in 12.01 × 12.01 Å at 90°, and is 21.9 Å high. The slab was cut from the bulk crystal, with 4 atomic layers. The lowest 2 are held at the bulk's places. The best arrangements from annealing with the learned potential PET-MAD-S were at most 0.01 eV lower in DFT. Its lattice constants are r²SCAN+rVV10's. In r²SCAN+rVV10 this slab is slightly lower with weak magnetic moments, which may be an artefact of the functional. The clean slab was relaxed in each semilocal method, also from one random shake, which found nothing lower by over 0.02 eV.", "method": {"rev-vdW-DF2": "Plane-wave PAW in the DFT code, with a cutoff of 510 eV (the middle of a smooth one), 3 × 3 k-points centred on Γ, Gaussian smearing of 0.15 eV extrapolated to zero, and a dipole correction. Sites and saddles were run without spin, unless a test of each found a lower magnetic state. Each site and saddle is converged to 0.03 eV/Å on DFT's own forces, and each saddle's DFT curvature along its path is negative or nearly zero, unless a doubt says otherwise. Forces had an SCF tolerance of 1e-6 eV an atom, which is looser than the default. Each energy had the default, and the program's search for lower electronic states. In a magnetic slab that search keeps the order of the slab's moments.", "r²SCAN+rVV10": "Converged in the same way in the same cell, with a cutoff of 510 eV. Its points began at rev-vdW-DF2's, and it had no search of its own for other sites or paths.", "RPBE": "Converged in the same way in the same cell, with a cutoff of 510 eV. Its points began at rev-vdW-DF2's, and it had no search of its own for other sites or paths.", "search": "The learned potential PET-MAD-S v1.6.0 and then PET-OMAD-S v1.0.0, corrected to this case's 35 rev-vdW-DF2 points, proposed the structures. From 9 unlike places it found 3 sites and traced 2 paths between sites. Exchange with the surface's atoms isn't covered. Every energy here is DFT's, but which sites a saddle joins, and the stability of each point in other directions, rest on that corrected potential.", "left_out": "The energies have no zero-point or thermal part, and no spin–orbit coupling. The cell is neutral, and the surface has no defects but those named."}, "known_errors": ["Against 87 measured barriers on flat faces, mostly of metals, r²SCAN+rVV10's median error is 26% (0.08 eV), more often too high than too low, which misses our mark of 20%. Between cases that share an adatom or a substrate and differ by over 0.1 eV, it has the right order in 169 of 186 pairs, with a mean error of 47% of the mean difference. The measurements have errors too, and those of different laboratories sometimes differ severalfold. Only 9 of them aren't on metals (Ge(001), Si(001), TiO2(110), graphene), and there the median error is 31% (0.09 eV), or 26% in PBEsol.", "Against 26 measured adsorption energies of metal atoms, nearly all on metals, r²SCAN+rVV10's median error is 26% (0.53 eV; always guessing the measured median gives 15%), and it binds too strongly in 21. That misses our mark of 10%.", "A harder search from other starts, begun on another potential, was made for 19 random cases of this sort (4 slower ones, on the less symmetric faces above all, had not ended, and may do worse). It changed 1 of 18 barriers by over 0.03 eV (+0.12 eV), and 3 more had a value in only one of the searches. Rearranged structures are only met by chance, and it met one over 0.1 eV below the usual search's lowest in 4 of those cases. In one its lowest site was 0.1 eV (3%) lower.", "Thicker or wider slabs of this sort weren't tried with an adatom."], "meanings": "An adsorption energy is from the clean slab and the free atom, and is negative where the atom binds. A barrier for hopping is the highest saddle on the lowest route that was found from the adatom's lowest site to a copy of it, less that site's energy. A structure counts as rearranged, and not as a site, if an atom of the slab has left its place, or if the adatom lies over 2 Å below where it would touch the slab from above (by covalent radii).", "doubts": ["Some of these results are doubtful; see the notes after them."], "energies_eV": {"barrier for hopping, in the easiest direction": {"rev-vdW-DF2": 0.699, "r²SCAN+rVV10": 0.665, "RPBE": 0.596}, "adsorption energy": {"rev-vdW-DF2": -4.559, "r²SCAN+rVV10": -3.607, "RPBE": -3.282}, "adsorption energy in the rearranged structure": {"rev-vdW-DF2": -5.34}}, "agreement_between_methods": ["The barrier for hopping spans 0.103 eV among these 3 methods, or 16% of their mean size.", "The adsorption energy spans 1.277 eV among these 3 methods, or 33% of their mean size.", "They agree on the sign of each energy that more than one of them gives."], "rates_per_second": {"about": "At 25, 100, 250 and 400 °C, for crossing one copy of that saddle from the site that its barrier counts from, by transition-state theory with no tunnelling or recrossing. Every method takes rev-vdW-DF2's prefactors, which treat the adatom alone, on a held slab, as a quantum harmonic oscillator. The prefactors haven't been checked against measurements, and an error of 0.1 eV in a barrier changes a rate 49-fold at 25 °C and 5.6-fold at 400 °C.", "hopping, in the easiest direction": {"prefactor": "1.8e12, 1.8e12, 1.8e12, 1.8e12 (from vibrations of 2.9, 3.2 and 5.0 THz at the site, and 3.9 and 6.7 THz across the saddle)", "rev-vdW-DF2": "2.7e0, 6.4e2, 3.3e5, 1.0e7", "r²SCAN+rVV10": "1.0e1, 1.8e3, 7.0e5, 1.9e7", "RPBE": "1.5e2, 1.6e4, 3.2e6, 6.1e7", "fastest_over_slowest": "55, 25, 9.8, 5.9"}}, "routes_in_rev-vdW-DF2": {"barrier for hopping, in the easiest direction": "Routes of this height span the whole plane. On the corrected potential one of them has 2 moves, of 2.5 and 2.5 Å, and advances by (3.0, 3.0) Å."}, "sites_and_saddles_in_rev-vdW-DF2": {"lowest site": {"nearest_neighbours_A": "2 Mo at 2.51, 2 Mo at 2.56", "height_over_the_clean_slab's_outermost_atom_A": 1.13, "most_displaced_atom_of_the_slab": "N, by 0.11 Å", "adatom's_Bader_charge_e": -0.09, "adatom's_Hirshfeld_moment_muB": 0.0, "change_in_the_work_function_eV": -0.14, "atoms_around_the_adatom_A": "Mo 0.00 0.00 0.00; Mo -1.48 1.48 -1.38; Mo 1.48 -1.48 -1.38; Mo 1.51 1.51 -1.41; Mo -1.51 -1.51 -1.41; Mo 0.00 0.00 -3.19; N -0.01 3.09 -1.19; N 3.09 -0.01 -1.19; N -3.09 0.01 -1.19; N 0.01 -3.09 -1.19; N -1.50 1.50 -3.43; N 1.50 -1.50 -3.43"}, "saddle of the hop": {"energy_over_the_lowest_site_eV": 0.699, "nearest_neighbours_A": "1 Mo at 2.24, 1 N at 2.35, 1 Mo at 2.45", "height_over_the_clean_slab's_outermost_atom_A": 1.41, "most_displaced_atom_of_the_slab": "N, by 0.14 Å", "adatom's_Bader_charge_e": 0.15, "adatom's_Hirshfeld_moment_muB": 0.0, "change_in_the_work_function_eV": -0.17, "adatom's_rough_share_of_the_motion_along_the_path": 0.9, "atoms_around_the_adatom_A": "Mo 0.00 0.00 0.00; Mo 0.25 1.38 -1.75; N 1.87 -0.23 -1.40; Mo 0.22 -1.78 -1.67; Mo -2.63 1.23 -1.68; N -1.24 2.90 -1.52; Mo -2.65 -1.63 -1.75; Mo -1.26 -0.26 -3.52; N -1.23 -3.27 -1.44; Mo 3.32 1.33 -1.68; Mo 1.79 -0.16 -3.57; N 0.31 -1.69 -3.71; Mo 3.31 -1.70 -1.77"}, "other site 1": {"energy_over_the_lowest_site_eV": 0.121, "nearest_neighbours_A": "1 N at 1.96, 1 Mo at 2.26", "height_over_the_clean_slab's_outermost_atom_A": 1.43, "most_displaced_atom_of_the_slab": "N, by 0.37 Å", "adatom's_Bader_charge_e": 0.21, "adatom's_Hirshfeld_moment_muB": 0.0, "change_in_the_work_function_eV": -0.22, "atoms_around_the_adatom_A": "Mo 0.00 0.00 0.00; N 0.82 -0.82 -1.58; Mo -1.04 1.03 -1.73; Mo 2.07 0.98 -1.65; Mo -0.98 -2.07 -1.65; Mo 2.21 -2.21 -1.84; Mo 0.57 -0.57 -3.66; N -2.50 2.50 -1.48"}, "other site 2": {"energy_over_the_lowest_site_eV": 0.379, "nearest_neighbours_A": "1 N at 1.98, 1 Mo at 2.34, 2 Mo at 2.73", "height_over_the_clean_slab's_outermost_atom_A": 1.42, "most_displaced_atom_of_the_slab": "N, by 0.45 Å", "adatom's_Bader_charge_e": 0.18, "adatom's_Hirshfeld_moment_muB": 0.0, "change_in_the_work_function_eV": -0.19, "atoms_around_the_adatom_A": "Mo 0.00 0.00 0.00; N 0.70 0.70 -1.71; Mo -1.20 -1.20 -1.61; Mo 1.87 -1.01 -1.71; Mo -1.02 1.87 -1.71; Mo 2.13 2.13 -1.70; Mo 0.47 0.47 -3.74; N -2.63 -2.63 -1.41; N -1.04 -1.04 -3.72"}, "rearranged structure": {"energy_over_the_lowest_site_eV": -0.781, "nearest_neighbours_A": "1 N at 1.92, 1 Mo at 2.40, 1 Mo at 2.50", "height_over_the_clean_slab's_outermost_atom_A": 1.27, "most_displaced_atom_of_the_slab": "N, by 1.73 Å, with its neighbours 1 Mo at 1.92, 1 Mo at 1.97, 1 Mo at 2.00 Å", "adatom's_Bader_charge_e": 0.31, "adatom's_Hirshfeld_moment_muB": 0.0, "change_in_the_work_function_eV": -0.11, "atoms_around_the_adatom_A": "Mo 0.00 0.00 0.00; N 0.12 -1.91 -0.21; Mo -1.43 0.99 -1.66; Mo 1.68 1.06 -1.51; Mo -1.41 -2.11 -1.49; Mo 1.51 -2.10 -1.59; Mo 0.12 -0.59 -3.39; N 1.57 0.93 -3.55; N -2.95 2.49 -1.31; Mo 0.12 2.46 -3.35"}}, "clean_surface": {"work_function_eV": {"rev-vdW-DF2": 4.14, "r²SCAN+rVV10": 3.77, "RPBE": 3.64}, "top_layer's_d_band_centre_from_the_Fermi_level_eV": {"rev-vdW-DF2": {"Mo": -0.27}}, "largest_Hirshfeld_moment_of_an_atom_muB": {"rev-vdW-DF2": 0.0, "r²SCAN+rVV10": 0.51, "RPBE": 0.0}}, "free_atom": {"moment_muB": {"rev-vdW-DF2": 6.0, "r²SCAN+rVV10": 6.0, "RPBE": 6.0}}, "notes_on_the_results": {"doubts": ["The search met a structure in which the atom has gone beneath the surface, or displaced or reacted with its atoms, and which is 0.78 eV lower in rev-vdW-DF2. So any barriers are those of a metastable adatom, and the barrier to that structure, which wasn't calculated, may be lower.", "The clean slab is magnetic in r²SCAN+rVV10 (up to 0.51 μB on an atom), but not in rev-vdW-DF2 and RPBE. That magnetism may be an error of the functional, which its values then carry."]}, "run_times": ["r²SCAN+rVV10 relaxation of a clean slab (96 atoms): 3,805 s on 16 vCPUs (AMD EPYC).", "rev-vdW-DF2 relaxation of a clean slab, 2 runs (96 atoms): 217 to 707 s each on 16 vCPUs (AMD EPYC).", "search for sites and paths on the learned potential PET-MAD-S v1.6.0 (97 atoms): 446 s on 8 vCPUs (AMD EPYC).", "rev-vdW-DF2 single points that steer the search in the DFT code, 5 runs (97 atoms): 157 to 280 s each on 16 vCPUs (AMD EPYC).", "search for sites and paths on the learned potential PET-OMAD-S v1.0.0, corrected to the DFT points so far, 3 runs (97 atoms): 266 to 478 s each on 8 vCPUs (AMD EPYC).", "rev-vdW-DF2 points that settle a minimum, and its search for lower states, in the DFT code, 4 runs (97 atoms): 507 to 708 s each on 16 vCPUs (AMD EPYC).", "rev-vdW-DF2 points that settle a saddle, and its search for lower states, in the DFT code, 2 runs (97 atoms): 195 to 744 s each on 16 vCPUs (AMD EPYC).", "rev-vdW-DF2 single point of a clean slab, with the search for lower states, in the DFT code (96 atoms): 525 s on 16 vCPUs (AMD EPYC).", "rev-vdW-DF2 states of a free atom in the DFT code (1 atoms): 24 s on 8 vCPUs (AMD EPYC).", "rev-vdW-DF2 single points for the adatom's vibrations in the DFT code, 2 runs (97 atoms): 356 to 417 s each on 16 vCPUs (AMD EPYC).", "r²SCAN+rVV10 single point of a clean slab, with the search for lower states, in the DFT code (96 atoms): 1,159 s on 16 vCPUs (AMD EPYC).", "r²SCAN+rVV10 states of a free atom in the DFT code (1 atoms): 32 s on 8 vCPUs (AMD EPYC).", "r²SCAN+rVV10 points that settle a minimum, and its search for lower states, in the DFT code, 2 runs (97 atoms): 1,067 to 1,359 s each on 32 vCPUs (AMD EPYC).", "r²SCAN+rVV10 points that settle a saddle, and its search for lower states, in the DFT code (97 atoms): 1,657 s on 32 vCPUs (AMD EPYC).", "RPBE relaxation of a clean slab, 2 runs (96 atoms): 234 to 774 s each on 16 vCPUs (AMD EPYC).", "RPBE single point of a clean slab, with the search for lower states, in the DFT code (96 atoms): 645 s on 16 vCPUs (AMD EPYC).", "RPBE states of a free atom in the DFT code (1 atoms): 12 s on 8 vCPUs (AMD EPYC).", "RPBE points that settle a minimum, and its search for lower states, in the DFT code, 2 runs (97 atoms): 873 to 1,183 s each on 16 vCPUs (AMD EPYC).", "RPBE points that settle a saddle, and its search for lower states, in the DFT code (97 atoms): 1,168 s on 16 vCPUs (AMD EPYC)."]}